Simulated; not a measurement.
{"formula": "Tm2MgSe4", "space_group": "Fd-3m", "property": "electronic permittivity and Born charges", "method": {"name": "HSE06 perturbation theory, with the ions held, on the structure from r²SCAN+rVV10", "program": "our DFT code", "known_error": "In our tests of HSE06 on 19 crystals without moments, the electronic permittivity was typically 2% from the measured one, and at worst 35% too low, but no tested crystal had 4f in the core."}, "notes": ["The indices and the reflectance, at normal incidence, hold well below the gap and above the vibrations, and the polarisability is by Clausius and Mossotti's relation.", "Tensors have x along a and y in the plane of a and b, and a Born tensor is that of the atom at its site's listed position, with a row for each direction of the field.", "The structure's stability wasn't tested in HSE06.", "The remaining notes are on the crystal's structure and ground state.", "Tm is calculated as trivalent, with its 4f electrons held in the core, so their moment and levels are left out. Its PAW file is pslibrary's, regenerated with an added f projector that was set by agreement with VASP.", "Tm's empty 4f level may really lie below the conduction band, and narrow the gap.", "The gap in r²SCAN+rVV10 is typically 20 to 30% too narrow, by our tests."], "caution": "The crystal's structure or ground state is in some doubt; see the notes after the results.", "values": {"electronic_permittivity": 5.49, "refractive_index": 2.34, "principal_refractive_indices": [2.343, 2.343, 2.343], "birefringence": 0.0, "reflectance_below_the_gap": 0.161, "electronic_polarisability_Å3_per_formula_unit": 26.8, "electronic_permittivity_tensor": [[5.49, 0, 0], [0, 5.49, 0], [0, 0, 5.49]], "born_charges_e": [{"site": "Tm", "mean": 3.46, "tensor": [[3.46, 0.61, 0.61], [0.61, 3.46, 0.61], [0.61, 0.61, 3.46]]}, {"site": "Mg", "mean": 2.38}, {"site": "Se", "mean": -2.33, "tensor": [[-2.33, -0.1, -0.1], [-0.1, -2.33, -0.1], [-0.1, -0.1, -2.33]]}]}, "structure": {"origin_choice": 2, "cell": {"a": 11.449}, "sites": [["Tm", "16c", 0, 0, 0], ["Mg", "8b", 0.375, 0.375, 0.375], ["Se", "32e", 0.2449, 0.2449, 0.2449]], "relaxed_in": "r²SCAN+rVV10", "starting_structure": "a calculated one from the Materials Project"}, "ground_state": {"method": "r²SCAN+rVV10", "program": "our DFT code", "energy_above_hull_meV_per_atom": 1, "magnetic_order_without_4f_moments": "none"}, "notes_on_the_results": {"notes": ["The field's first k-mesh was too coarse, so HSE06's response is from a finer one.", "The remaining notes are on the crystal's structure and ground state.", "Learned potentials relaxed some other structures of this formula and put them higher, and DFT didn't calculate them, so one may still be lower."]}, "run_times": {"this_property": ["Our DFT code, HSE06 single point (14 atoms, 16 k-points): 38 s on 16 vCPUs (AMD EPYC).", "Our DFT code, HSE06 DFPT permittivity and Born charges with their ground state, 2 runs (14 atoms, 2×2×2 k-mesh for the exact exchange in that response): 11 min (4×4×4 k-mesh, 6×6×6 k-mesh for the field's response in a reduced basis) and 18 min (16 k-points, 16-point k-mesh for the field's response in a reduced basis) on 32 vCPUs (AMD EPYC).", "Together these used 15 vCPU-hours."]}}